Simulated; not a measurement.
{"formula": "Zn2NI", "space_group": "Pnma", "property": "phonon spectrum", "method": {"name": "harmonic phonons by finite displacements in r²SCAN", "program": "The DFT code for the forces and phonopy 4.13 for the interpolation, with our own scripts for the force constants and sums", "known_error": "In our tests of r²SCAN on insulators without moments, the highest optical frequency at Γ, without any longitudinal shift, was typically 1.3% from the measured one (91 crystals) and the entropy at 298 K 1.2% (62), with nine in ten within about 6 and 4%, but one soft polar mode was 30% too low."}, "notes": ["The force constants are from frozen waves at 8 distinct wavevectors, on a superlattice that is at least 12 Å across.", "The LO–TO splitting is from Born charges and ε∞ found by perturbation theory with r²SCAN.", "The optical frequencies at Γ are without the shift of the longitudinal modes.", "The sums over the modes are given whether or not the crystal survives to each temperature, and leave out anharmonicity and thermal expansion.", "An instability between the calculated wavevectors could be missed, as could a weak one to a uniform strain.", "The Debye temperature is that of a Debye spectrum with the same mean frequency, and can lie far from the usual one, which rests on the sound waves.", "The dispersion's lines are in the reciprocal axes of the conventional cell, and run from Γ up to the wave that doubles the primitive cell. A point with * is interpolated, which is least sure for the lowest branches, and can make a real mode imaginary. At ζ = 0 the longitudinal modes have their shift for that direction.", "Wavevectors q are in the reciprocal axes of the conventional cell.", "The values leave out spin–orbit coupling.", "The remaining notes are on the crystal's structure and ground state.", "The gap in r²SCAN is typically 20 to 30% too narrow, by our tests.", "With spin–orbit coupling a gap in r²SCAN is usually too narrow, so it needn't be nearer the real one than the gap without."], "structure": {"cell": {"a": 6.378, "b": 6.252, "c": 7.952}, "sites": [["Zn", "4a", 0, 0, 0], ["Zn", "4c", 0.1564, 0.25, 0.2992], ["N", "4c", 0.4434, 0.25, 0.3734], ["I", "4c", 0.4174, 0.25, 0.8827]], "relaxed_in": "r²SCAN", "starting_structure": "a calculated one from the Materials Project"}, "values": {"has_imaginary_modes": false, "highest_frequency_cm-1": 720, "optical_frequencies_at_gamma_cm-1": [15, 23, 36, 51, 52, 55, 55, 67, 68, 71, 76, 80, 83, 84, 90, 90, 100, 100, 102, 102, 108, 109, 129, 129, 131, 145, 151, 179, 179, 179, 255, 266, 346, 543, 551, 573, 596, 608, 612, 619, 630, 652, 656, 673, 682], "highest_longitudinal_frequency_at_gamma_cm-1": 720, "frequencies_at_zone_boundary_cm-1": {"q = (1/2, 0, 0)": [19, 19, 42, 42, 47, 47, 57, 57, 57, 57, 62, 62, 67, 67, 73, 73, 89, 89, 97, 97, 99, 99, 112, 112, 122, 122, 128, 128, 167, 167, 168, 168, 212, 212, 301, 301, 553, 553, 596, 596, 602, 602, 625, 625, 667, 667, 678, 678], "q = (1/2, 0, 1/2)": [20, 20, 39, 39, 39, 39, 41, 41, 55, 55, 64, 64, 84, 84, 86, 86, 96, 96, 99, 99, 101, 101, 104, 104, 115, 115, 123, 123, 168, 168, 174, 174, 201, 201, 306, 306, 551, 551, 602, 602, 609, 609, 625, 625, 662, 662, 677, 677], "q = (0, 0, 1/2)": [23, 23, 40, 40, 47, 47, 55, 55, 62, 62, 64, 64, 69, 69, 76, 76, 82, 82, 101, 101, 104, 104, 109, 109, 115, 115, 123, 123, 167, 167, 167, 167, 211, 211, 317, 317, 557, 557, 592, 592, 602, 602, 636, 636, 662, 662, 678, 678], "q = (0, 1/2, 1/2)": [29, 29, 44, 44, 51, 51, 52, 52, 61, 61, 66, 66, 84, 84, 88, 88, 89, 89, 95, 95, 104, 104, 111, 111, 122, 122, 130, 130, 166, 166, 172, 172, 203, 203, 303, 303, 562, 562, 568, 568, 637, 637, 637, 637, 653, 653, 669, 669], "q = (0, 1/2, 0)": [38, 38, 43, 43, 50, 50, 64, 64, 65, 65, 68, 68, 74, 74, 83, 83, 84, 84, 95, 95, 100, 100, 101, 101, 127, 127, 139, 139, 161, 161, 168, 168, 214, 214, 299, 299, 555, 555, 571, 571, 621, 621, 639, 639, 657, 657, 676, 676], "q = (1/2, 1/2, 0)": [41, 41, 41, 41, 49, 49, 49, 49, 78, 78, 78, 78, 81, 81, 81, 81, 92, 92, 92, 92, 101, 101, 101, 101, 138, 138, 138, 138, 151, 151, 151, 151, 260, 260, 260, 260, 566, 566, 566, 566, 633, 633, 633, 633, 663, 663, 663, 663], "q = (1/2, 1/2, 1/2)": [49, 49, 49, 49, 58, 58, 58, 58, 64, 64, 64, 64, 79, 79, 79, 79, 100, 100, 100, 100, 104, 104, 104, 104, 121, 121, 121, 121, 164, 164, 164, 164, 257, 257, 257, 257, 573, 573, 573, 573, 634, 634, 634, 634, 660, 660, 660, 660]}, "dispersion_cm-1": {"(ζ, 0, 0)": {"ζ = 0": [0, 0, 0, 15, 23, 36, 51, 52, 55, 55, 67, 68, 76, 77, 80, 83, 90, 90, 100, 100, 102, 102, 105, 108, 109, 129, 130, 131, 145, 151, 179, 179, 185, 255, 267, 346, 543, 551, 573, 596, 608, 612, 619, 630, 656, 673, 682, 693], "ζ = 1/4*": [14, 23, 28, 33, 38, 46, 50, 54, 56, 56, 58, 70, 73, 76, 78, 79, 84, 89, 97, 99, 100, 101, 106, 113, 114, 118, 129, 129, 157, 160, 174, 176, 192, 241, 276, 332, 547, 555, 580, 598, 606, 608, 621, 628, 657, 674, 681, 685], "ζ = 1/2": [19, 19, 42, 42, 47, 47, 57, 57, 57, 57, 62, 62, 67, 67, 73, 73, 89, 89, 97, 97, 99, 99, 112, 112, 122, 122, 128, 128, 167, 167, 168, 168, 212, 212, 301, 301, 553, 553, 596, 596, 602, 602, 625, 625, 667, 667, 678, 678]}, "(0, ζ, 0)": {"ζ = 0": [0, 0, 0, 16, 23, 36, 52, 55, 55, 67, 68, 71, 76, 80, 83, 83, 90, 90, 100, 100, 100, 102, 102, 108, 109, 129, 129, 131, 145, 151, 179, 179, 189, 255, 266, 346, 543, 551, 573, 596, 608, 611, 619, 630, 652, 656, 673, 720], "ζ = 1/4*": [22, 28, 31, 42, 50, 53, 56, 58, 62, 64, 65, 71, 73, 74, 75, 85, 87, 93, 94, 97, 98, 101, 102, 103, 109, 132, 135, 136, 153, 155, 172, 177, 195, 248, 269, 331, 551, 551, 565, 593, 607, 621, 632, 634, 650, 655, 667, 708], "ζ = 1/2": [38, 38, 43, 43, 50, 50, 64, 64, 65, 65, 68, 68, 74, 74, 83, 83, 84, 84, 95, 95, 100, 100, 101, 101, 127, 127, 139, 139, 161, 161, 168, 168, 214, 214, 299, 299, 555, 555, 571, 571, 621, 621, 639, 639, 657, 657, 676, 676]}, "(0, 0, ζ)": {"ζ = 0": [0, 0, 0, 15, 23, 36, 51, 52, 55, 55, 68, 71, 76, 80, 83, 83, 90, 90, 99, 100, 102, 102, 108, 108, 109, 129, 131, 131, 145, 151, 179, 179, 188, 255, 266, 346, 543, 551, 594, 596, 608, 611, 619, 630, 652, 673, 676, 682], "ζ = 1/4*": [16, 25, 27, 28, 36, 37, 49, 54, 57, 60, 68, 69, 72, 74, 76, 80, 87, 89, 100, 101, 102, 103, 107, 108, 114, 122, 124, 129, 154, 156, 176, 176, 194, 234, 290, 338, 549, 554, 592, 597, 601, 606, 631, 632, 654, 672, 674, 681], "ζ = 1/2": [23, 23, 40, 40, 47, 47, 55, 55, 62, 62, 64, 64, 69, 69, 76, 76, 82, 82, 101, 101, 104, 104, 109, 109, 115, 115, 123, 123, 167, 167, 167, 167, 211, 211, 317, 317, 557, 557, 592, 592, 602, 602, 636, 636, 662, 662, 678, 678]}}, "density_of_states": {"bin_width_cm-1": 40, "percent_of_modes": [5, 25, 22, 8, 7, 3, 1, 3, 1, 0, 0, 0, 0, 3, 5, 8, 7, 1]}, "mean_frequency_cm-1": 237, "mean_frequency_by_element_cm-1": {"Zn": 150, "N": 571, "I": 76}, "debye_temperature_of_the_mean_frequency_K": 454, "widest_gap_cm-1": 197, "branch_groups": [{"branches": 36, "range_cm-1": [0, 346], "kinetic_energy_percent": {"Zn": 63, "I": 33}}, {"branches": 8, "range_cm-1": [543, 641], "kinetic_energy_percent": {"N": 92}}, {"branches": 4, "range_cm-1": [650, 720], "kinetic_energy_percent": {"N": 84, "Zn": 16}}], "zero_point_energy_meV_per_atom": 44.0, "vibrational_free_energy_meV_per_atom": {"50 K": 43, "100 K": 37, "200 K": 14, "298 K": -18, "600 K": -157, "1000 K": -398}, "vibrational_entropy_J_per_K_mol_atoms": {"50 K": 6.8, "100 K": 15.7, "200 K": 27.5, "298 K": 35.5, "600 K": 51.4, "1000 K": 63.8}, "isochoric_heat_capacity_J_per_K_mol_atoms": {"50 K": 10.1, "100 K": 15.1, "200 K": 19.0, "298 K": 21.3, "600 K": 23.8, "1000 K": 24.5}, "isochoric_specific_heat_at_298_K_J_per_g_K": 0.313, "mean_on_site_force_constant_N_per_m": {"Zn": 157, "N": 287, "I": 49}, "rms_displacement_along_one_axis_at_298_K_Å": {"Zn": 0.149, "N": 0.095, "I": 0.124}, "rms_displacement_along_one_axis_at_0_K_Å": {"Zn": 0.054, "N": 0.053, "I": 0.045}, "rms_displacement_by_axis_at_298_K_Å": {"Zn": {"a": 0.133, "b": 0.163, "c": 0.15}, "N": {"a": 0.09, "b": 0.099, "c": 0.098}, "I": {"a": 0.114, "b": 0.131, "c": 0.125}}}, "ground_state": {"method": "r²SCAN", "program": "dft", "energy_above_hull_meV_per_atom": 0, "magnetic_order": "none"}, "notes_on_the_results": {"notes": ["The zone's boundary is listed only where a wave doubles the cell. The softest mode there has 73% of its kinetic energy on Zn and 25% on I. Zn moves furthest."]}, "run_times": {"this_property": ["r²SCAN single point (16 atoms, 96 k-points): 31 s on 4 vCPUs (AMD EPYC).", "r²SCAN single point, 67 runs: from 14 s (16 atoms, 96 k-points) to 44 s (32 atoms, 48 k-points) on 16 vCPUs (AMD EPYC), summing to 32 min.", "r²SCAN DFPT permittivity and Born charges with their ground state (16 atoms, 54 k-points, further k-points of its own for the field's response): 4.1 min on 4 vCPUs (Intel Xeon 6975P-C).", "phonopy, phonon spectrum and thermal properties from given force constants (16 atoms): 3 s on 4 vCPUs (AMD EPYC).", "phonopy, phonon density of states from given force constants (16 atoms): 3 s on 4 vCPUs (AMD EPYC).", "phonopy, phonon dispersion from given force constants (16 atoms): 2 s on 4 vCPUs (AMD EPYC).", "Together these used 8.8 vCPU-hours."]}}